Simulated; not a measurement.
{"formula": "Sc2PdCuIn4", "space_group": "Amm2", "property": "orbital make-up of the electronic states", "method": {"name": "r²SCAN, with Löwdin's projections of the states", "program": "our DFT code", "known_error": "In our tests on 61 crystals, our DFT code and VASP agreed within 0.05 eV on a centre and 1 point on a share nine times in ten, but another choice of orbitals often changes a share by 10 to 60% of itself, and typically moves a centre by 0.1 eV, or by 0.3 for an early metal's d and 0.7 for a metal's p."}, "notes": ["Our DFT code projects the states on free atoms' orbitals, made orthogonal by Löwdin's method, and our own script averages over energy, so counts and shares are approximate.", "A shell's centre is the mean energy of the middle 80% of its filled states, over all its element's atoms, and its marks are the means around their 10% and 90% points. Its count includes its share of the bonds, so a formally empty shell has one too.", "Energies are from the Fermi level, and states are counted down to −12 eV, or −17 for Sc 3d, In 5s and In 5p. A shell may have gaps between its marks, so its centre is a mean and needn't be a level. Weight in a distant band can pull a mark far out, and the centre too.", "Densities of states are of both spins, and are converged to about 5%, except beside narrow peaks and in dips. Those at the Fermi level are averaged over about 0.1 eV, so beside a steep edge they take in its tail.", "The rest of the states lies in shells that aren't named, such as most elements' outer s, or in no orbital, as between the atoms. Most metals' empty p shells aren't projected on, so their neighbours' counts and shares take in part of that weight.", "The d shell of Sc is wide enough to take in part of the neighbours' states, so its weight in the filled states and at the Fermi level can be too high.", "These states are calculated without spin–orbit coupling, which would split In 5p."], "values": {"filled_shells": {"Sc 3d": {"electrons_per_atom": 1.8, "centre_eV": -1.75, "lower_mark_eV": -5.3, "upper_mark_eV": -0.2}, "Pd 4d": {"electrons_per_atom": 9.3, "centre_eV": -3.69, "lower_mark_eV": -4.8, "upper_mark_eV": -2.5}, "Cu 3d": {"electrons_per_atom": 9.7, "centre_eV": -3.56, "lower_mark_eV": -4.2, "upper_mark_eV": -2.9}, "In 5s": {"electrons_per_atom": 1.1, "centre_eV": -6.29, "lower_mark_eV": -8.8, "upper_mark_eV": -2.1}, "In 5p": {"electrons_per_atom": 2.4, "centre_eV": -3.18, "lower_mark_eV": -7.1, "upper_mark_eV": -0.8}}, "states_at_the_fermi_level_per_eV_per_atom": 0.36, "mean_states_per_eV_per_atom_in_ranges_from_the_fermi_level": {"−1.5 to 0 eV": 0.47, "−0.3 to 0 eV": 0.35, "0 to 0.3 eV": 0.43, "0 to 1.5 eV": 0.73}, "shares_at_the_fermi_level_percent": {"Sc 3d": 56, "In 5p": 28, "Pd 4d": 4, "In 5s": 3, "Cu 3d": 3, "the rest": 6}, "states_at_the_fermi_level_per_eV_per_atom_of_its_element": {"Sc 3d": 0.81, "Pd 4d": 0.11, "Cu 3d": 0.083, "In 5s": 0.025, "In 5p": 0.2}}, "structure": {"cell": {"a": 7.23, "b": 4.322, "c": 10.288}, "sites": [["Sc", "2a", 0, 0, 0], ["Sc", "2b", 0.5, 0, 0.1449], ["Pd", "2a", 0, 0, 0.2804], ["Cu", "2b", 0.5, 0, 0.8635], ["In", "4c", 0.2078, 0, 0.708], ["In", "4c", 0.3, 0, 0.436]], "relaxed_in": "r²SCAN", "starting_structure": "a calculated one from the Open Quantum Materials Database"}, "ground_state": {"method": "r²SCAN", "program": "our DFT code", "energy_above_hull_meV_per_atom": 43, "magnetic_order": "none"}, "notes_on_the_results": {"notes": ["Within 1.5 eV of the Fermi level the density of states, per eV and atom and averaged over about 0.1 eV, is highest (1.05) at +1.05 eV. Within 1.5 eV of the Fermi level it is lowest (0.35) at −0.05 eV."]}, "run_times": {"this_property": ["Our DFT code, r²SCAN single point with density of states (8 atoms, 405 k-points, 2,601-point k-mesh for the density of states): 33 s on 16 vCPUs (AMD EPYC)."]}}